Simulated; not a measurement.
{"formula": "TiFeIrIn", "space_group": "F-43m", "property": "lattice thermal conductivity", "of": {"temperature_K": 300}, "method": {"name": "harmonic phonons by finite displacements in r²SCAN", "program": "Our DFT code for the forces and phonopy 4.13 for the interpolation, with our own scripts for the force constants and sums", "known_error": "In our tests of r²SCAN, 11 of 136 crystals with a measured structure had an imaginary mode, and in 7 crystals whose lowest mode was at 20i to 73i cm⁻¹, VASP's lay within 9 cm⁻¹ of it."}, "notes": ["The electrons are smeared by 0.15 eV, which weakens any anomaly that comes from the Fermi surface.", "The modes are counted in a larger cell than the crystal's primitive one, and each wave holds several of the crystal's own. So Γ, the zone's boundary and a wave that doubles the cell are here the larger cell's, and no frequency counts as the crystal's value at one of those.", "The k-points can move a metal's low modes far: in our tests a denser mesh raised one by half in one metal, and made a large imaginary one real in another.", "Wavevectors q are in the reciprocal axes of the conventional cell.", "The values leave out spin–orbit coupling.", "The remaining notes are on the crystal's structure and ground state.", "r²SCAN puts the magnetic metals Cr, Fe and Co too low in energy beside many of their compounds, so one that has been made can seem unstable, most of all where that element is among its competing phases.", "r²SCAN can give a metal moments that are too large, or that the real one lacks, and can choose the wrong order."], "caution": "Some of these results are doubtful; see the notes after them.", "values": {"conductivity_W_per_m_K": null}, "structure": {"cell": {"a": 6.259}, "sites": [["Ti", "4a", 0, 0, 0], ["Fe", "4c", 0.25, 0.25, 0.25], ["Ir", "4d", 0.75, 0.75, 0.75], ["In", "4b", 0.5, 0.5, 0.5]], "relaxed_in": "r²SCAN", "starting_structure": "a calculated one from the Open Quantum Materials Database"}, "ground_state": {"method": "r²SCAN", "program": "our DFT code", "energy_above_hull_meV_per_atom": 132, "magnetic_order": "antiferromagnetic"}, "notes_on_the_results": {"notes": ["No conductivity was calculated, since the Boltzmann equation needs every phonon to be real.", "The imaginary modes weren't calculated again with more k-points, although too few can make one where the bands are steep.", "There are imaginary modes at 3 of the 6 wavevectors that were calculated. The lowest calculated mode is 112i cm⁻¹ at q = (1/2, 1/2, 1/2). It has 60% of its kinetic energy on Ti, 19% on In and 13% on Ir. Ti moves furthest. So in r²SCAN the crystal would distort at 0 K, but that functional can invent such a mode in a magnetic metal. In our test it gave a stable ferromagnet (hcp Co) a mode of about 250i cm⁻¹ in two codes, where PBEsol has a real one at 266 cm⁻¹.", "The remaining notes are on the crystal's structure and ground state.", "In its magnetic order, a distortion strains the crystal by up to 0.7%, which is averaged out in the structure that is given."]}, "run_times": {"this_property": ["Our DFT code, r²SCAN single point, 32 runs (spin-polarised): from 1.8 min (16 atoms, 384 k-points) to 28 min (32 atoms, 192 k-points) on 16 vCPUs, summing to 6.4 h.", "phonopy, phonon spectrum and thermal properties from given force constants (8 atoms): 2 s on 4 vCPUs (AMD EPYC).", "phonopy, phonon density of states from given force constants (8 atoms): 1 s on 4 vCPUs (AMD EPYC).", "Together these used 103 vCPU-hours."]}}